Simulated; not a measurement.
{"material": "amorphous SiO₂/largely crystalline HfO₂ with an oxide layer of 50% Dy and 50% Ge", "family": "dipole layers between amorphous silica and largely crystalline hafnia", "design": {"dopant": "Ge", "codopant": "Dy", "share": 50}, "added_cations_1e14_per_cm2": {"Dy": 3.63, "Ge": 3.63}, "method": "Learned potentials made this structure. NEP89 quenched the two films, and PET-MAD relaxed them, and then, with every mass set to 25 u, melted the middle of the stack at 5000 K, held it at 3200 K for 4.5 ps, cooled it to 1400 K in 9 ps and then to 100 K, and relaxed it. r²SCAN in our DFT code at 500 eV (PAW, Γ point, dipole correction) then relaxed it for up to 12 steps, towards 0.12 eV/Å. Atoms tagged 0 stayed where the potentials put them, and those tagged 2 moved as one body. The undoped stacks' and crystalline oxides' values were calculated beforehand in our DFT code, with the same PAW files. A threshold shift is the vacuum step of a blank, which is the same stack with a layer of HfO₂, less this stack's. The learned potential is poor for open 4f shells, so it melted Y in place of Dy, and only the DFT relaxation tells the two apart. There Dy is trivalent, with its 4f electrons held in the core, so their levels are left out of the gap.", "check_against_measurements": "This method missed its check: for six elements, differences between mean shifts were 0.32 V off, where 0.25 was allowed and predicting no change gives 0.44. That supports a large change's direction, and not its size. The other quantities are unchecked. Measured with Dy alone, in other stacks: about −0.25 V from a 1 nm cap, of which an unknown share reached the interface (Van Elshocht et al., Journal of Vacuum Science and Technology B 27, 209, 2009). No measured shift was compared for Ge.", "limits": "There is no silicon channel, gate metal or fixed charge, and the layer was put at the interface by hand. The potentials have no explicit long-range electrostatics. PET-MAD's energies favour large dipoles more than r²SCAN's do, so it probably exaggerates differences between layers. The slab's free faces can set its gap. The melt's height is fixed by an assumed volume for each oxide, which the added thickness mostly repeats.", "note": "This is one small glass. Its step scatters from glass to glass by 0.6 to 1.2 V, depending on the layer, so only the mean of many is a prediction. A state's shares are as our DFT code divides it among the atoms, and another division would give other shares.", "caution": "Some of these results are doubtful; see the notes after them.", "zero_of_the_shifts": "The blank only adds HfO₂ to HfO₂, which should shift nothing, yet its vacuum step lies 0.26 ± 0.05 V from that of the stack with no layer, for an unknown cause. So the zero of these shifts is unsure by about that much, and those from the blank were mostly more negative than the measured ones. This layer's mean shift is negative from the blank and positive from the stack with no layer, so the calculation doesn't show which way it moves a threshold.", "threshold_shift_of_all_cells_V": {"mean": -0.188, "standard_error": 0.068, "cells": 127, "mean_from_the_stack_with_no_layer": 0.074}, "r2SCAN": {"vacuum_step_hafnia_less_silica_eV": -2.064, "slab_gap_eV": 4.161, "highest_filled_state_shares": {"O": 0.96, "Si": 0.03, "Hf": 0.0, "Ge": 0.0, "Dy": 0.01}, "lowest_empty_state_shares": {"O": 0.55, "Si": 0.02, "Hf": 0.19, "Ge": 0.21, "Dy": 0.02}, "threshold_shift_V": 0.602, "largest_force_left_eV_per_angstrom": 0.107, "dopants": {"Dy": {"effective_coordination_number": 5.11, "oxygen_bond_angstrom": 2.227, "share_of_its_oxygens_on_Si": 0.32, "share_of_its_oxygens_on_Hf": 0.53}, "Ge": {"effective_coordination_number": 4.3, "oxygen_bond_angstrom": 1.799, "share_of_its_oxygens_on_Si": 0.19, "share_of_its_oxygens_on_Hf": 0.56}}, "Si_O_Si_bridges": 44, "oxygens_on_one_Si": 8, "O_O_bonds": 0}, "structure_from_the_learned_potentials": {"cell_angstrom": [10.5, 10.5, 29.0], "elements": "O Si O O O O O O O O O O O Si Si Si O O Si Si O O O O Si Si O Si Si O Si O Si O O O O Si O Si Si O O O Si O O O O O Si O O O O O O O Si O Si O Si O O Si Si Si Si O O O Hf O O Hf Hf O O O O O O O O O O O O Hf O O O Hf O Hf O O O O O O Hf O Hf O O Hf Hf Hf O O Hf O O O Hf Hf O O O O Hf O Hf Hf O Hf O Hf O Hf O O Hf Hf O O O Hf O O O Hf O O O O Ge O Dy O Dy Ge Dy O O O O O O Ge Dy Ge O O", "tags": "0110011100010000110011011111000110010011100000101001011000011110001100111112112222211121222111121121222111221121222211221121212211222112221112121111111111111111111111", "positions_angstrom": [[9.02, 7.674, 6.009], [8.944, 8.828, 12.18], [2.869, 4.688, 9.577], [6.569, 7.898, 8.619], [5.704, 0.952, 7.66], [3.487, 8.512, 16.463], [4.838, 5.823, 12.836], [2.52, 1.959, 9.389], [7.184, 9.766, 6.071], [5.627, 4.313, 5.443], [6.888, 3.154, 7.328], [9.661, 4.257, 10.019], [9.786, 10.264, 5.968], [10.114, 6.482, 6.347], [3.222, 9.884, 6.289], [6.782, 3.162, 5.699], [9.224, 7.547, 13.162], [2.95, 0.521, 15.569], [4.653, 4.762, 6.708], [9.652, 3.538, 5.983], [5.694, 5.933, 10.33], [3.563, 7.918, 13.931], [3.261, 10.345, 7.841], [5.848, 2.646, 9.705], [6.029, 5.457, 11.82], [2.348, 6.259, 9.752], [2.043, 9.983, 10.18], [8.774, 6.01, 13.175], [9.175, 4.836, 8.605], [6.327, 1.685, 5.209], [5.993, 0.391, 6.137], [6.936, 10.106, 10.049], [4.545, 8.503, 15.22], [0.166, 2.249, 5.842], [3.303, 5.57, 6.284], [9.898, 5.029, 12.504], [5.41, 5.811, 7.674], [2.508, 6.942, 6.701], [4.979, 9.537, 11.793], [5.476, 2.618, 11.27], [7.748, 8.885, 9.347], [2.224, 7.022, 8.294], [3.272, 8.268, 6.209], [9.987, 6.098, 7.939], [8.67, 9.215, 6.499], [1.891, 0.118, 5.668], [8.715, 8.354, 10.606], [4.352, 3.371, 7.545], [6.197, 1.342, 11.966], [10.084, 5.055, 5.537], [0.534, 0.724, 6.371], [0.9, 6.09, 10.54], [1.067, 7.062, 5.99], [5.404, 9.825, 15.1], [7.431, 6.063, 12.277], [8.748, 9.251, 8.121], [8.274, 3.358, 5.128], [9.363, 3.619, 7.567], [5.638, 2.512, 8.134], [3.896, 2.922, 11.362], [6.381, 10.234, 11.594], [3.276, 5.279, 14.887], [0.226, 4.739, 11.124], [4.597, 10.316, 5.569], [0.81, 0.624, 8.001], [6.348, 6.304, 8.874], [2.639, 3.248, 10.349], [4.224, 6.362, 14.206], [2.168, 0.381, 8.89], [7.698, 5.417, 8.869], [7.585, 9.648, 12.552], [3.205, 7.166, 10.731], [10.453, 7.205, 17.541], [0.281, 0.471, 15.438], [4.253, 2.14, 14.072], [1.961, 0.746, 23.44], [2.015, 9.849, 19.723], [9.245, 1.004, 18.374], [3.71, 7.145, 23.872], [3.71, 9.952, 23.812], [7.208, 9.954, 23.82], [7.211, 1.895, 23.87], [3.71, 4.702, 23.817], [1.641, 1.106, 13.161], [7.067, 0.712, 19.744], [3.615, 6.04, 19.899], [8.95, 4.749, 21.864], [0.225, 6.026, 19.286], [8.959, 7.47, 22.056], [8.959, 0.748, 23.442], [5.458, 9.997, 21.858], [0.281, 5.492, 16.441], [1.908, 3.29, 18.16], [5.406, 10.129, 19.634], [0.222, 3.637, 20.266], [1.96, 5.996, 23.444], [0.167, 9.277, 20.253], [7.166, 8.737, 20.162], [8.949, 9.997, 21.858], [1.788, 8.317, 18.288], [7.208, 4.704, 23.826], [5.459, 4.748, 21.863], [5.461, 0.747, 23.444], [8.948, 8.536, 18.263], [5.526, 4.924, 19.768], [3.709, 8.694, 20.079], [3.71, 1.893, 23.87], [0.211, 3.333, 22.344], [5.044, 1.222, 15.741], [1.91, 4.798, 19.625], [1.958, 4.744, 21.862], [7.349, 3.568, 20.207], [3.712, 8.582, 22.341], [1.961, 2.218, 22.052], [5.46, 7.47, 22.059], [1.957, 9.993, 21.857], [3.813, 7.347, 18.35], [9.058, 4.765, 19.784], [0.208, 9.952, 23.81], [0.211, 7.145, 23.87], [5.16, 0.906, 17.81], [1.575, 0.453, 18.05], [0.211, 8.582, 22.34], [2.722, 5.601, 17.564], [7.21, 3.338, 22.347], [8.831, 10.032, 19.669], [7.212, 7.146, 23.872], [3.711, 3.333, 22.344], [5.459, 3.422, 18.527], [1.712, 9.656, 16.484], [0.212, 1.893, 23.869], [8.959, 5.999, 23.447], [5.462, 2.22, 22.058], [7.397, 6.062, 19.843], [7.163, 7.443, 18.447], [5.461, 5.998, 23.448], [8.96, 2.221, 22.056], [0.209, 4.703, 23.815], [6.801, 2.086, 15.778], [3.753, 2.33, 18.573], [3.616, 3.545, 20.214], [1.96, 7.467, 22.054], [3.62, 0.731, 19.85], [7.21, 8.587, 22.344], [10.29, 9.704, 12.56], [8.352, 5.279, 14.579], [5.507, 6.196, 18.148], [8.478, 6.319, 17.178], [9.166, 4.848, 16.28], [0.434, 8.291, 15.994], [7.298, 2.238, 18.206], [9.31, 3.195, 15.638], [2.975, 8.951, 11.746], [2.743, 4.313, 16.305], [7.832, 2.925, 14.062], [9.208, 1.638, 13.261], [6.286, 3.833, 12.036], [5.329, 7.044, 15.242], [3.931, 2.982, 16.578], [5.514, 8.677, 18.206], [1.665, 3.135, 15.363], [2.575, 1.877, 14.437], [0.156, 2.147, 17.142], [10.495, 0.598, 13.664], [1.334, 3.56, 11.308], [8.956, 3.847, 17.962]]}, "structure_after_r2SCAN": {"cell_angstrom": [10.5, 10.5, 29.0], "elements": "O Si O O O O O O O O O O O Si Si Si O O Si Si O O O O Si Si O Si Si O Si O Si O O O O Si O Si Si O O O Si O O O O O Si O O O O O O O Si O Si O Si O O Si Si Si Si O O O Hf O O Hf Hf O O O O O O O O O O O O Hf O O O Hf O Hf O O O O O O Hf O Hf O O Hf Hf Hf O O Hf O O O Hf Hf O O O O Hf O Hf Hf O Hf O Hf O Hf O O Hf Hf O O O Hf O O O Hf O O O O Ge O Dy O Dy Ge Dy O O O O O O Ge Dy Ge O O", "tags": "0110011100010000110011011111000110010011100000101001011000011110001100111112112222211121222111121121222111221121222211221121212211222112221112121111111111111111111111", "positions_angstrom": [[9.02, 7.674, 6.009], [8.881, 8.8, 12.124], [2.83, 4.681, 9.495], [6.569, 7.898, 8.619], [5.704, 0.952, 7.66], [3.34, 8.603, 16.207], [4.966, 5.851, 12.808], [2.534, 1.945, 9.376], [7.184, 9.766, 6.071], [5.627, 4.313, 5.443], [6.888, 3.154, 7.328], [9.662, 4.269, 10.024], [9.786, 10.264, 5.968], [10.114, 6.482, 6.347], [3.222, 9.884, 6.289], [6.782, 3.162, 5.699], [9.136, 7.546, 13.138], [2.83, 0.497, 15.164], [4.653, 4.762, 6.708], [9.652, 3.538, 5.983], [5.623, 5.891, 10.268], [3.526, 7.896, 13.755], [3.261, 10.345, 7.841], [5.88, 2.621, 9.698], [6.065, 5.447, 11.728], [2.351, 6.25, 9.728], [1.994, 9.964, 10.152], [8.746, 5.999, 13.039], [9.175, 4.836, 8.605], [6.327, 1.685, 5.209], [5.993, 0.391, 6.137], [6.95, 10.138, 10.014], [4.463, 8.546, 15.032], [0.166, 2.249, 5.842], [3.303, 5.57, 6.284], [9.953, 5.055, 12.499], [5.41, 5.811, 7.674], [2.508, 6.942, 6.701], [4.938, 9.591, 11.691], [5.455, 2.617, 11.239], [7.732, 8.889, 9.322], [2.224, 7.022, 8.294], [3.272, 8.268, 6.209], [9.987, 6.098, 7.939], [8.67, 9.215, 6.499], [1.891, 0.118, 5.668], [8.655, 8.305, 10.571], [4.352, 3.371, 7.545], [6.193, 1.355, 11.962], [10.084, 5.055, 5.537], [0.534, 0.724, 6.371], [0.913, 6.108, 10.529], [1.067, 7.062, 5.99], [5.332, 9.846, 14.839], [7.521, 6.028, 11.992], [8.748, 9.251, 8.121], [8.274, 3.358, 5.128], [9.363, 3.619, 7.567], [5.638, 2.512, 8.134], [3.897, 2.981, 11.286], [6.364, 10.249, 11.54], [3.206, 5.265, 14.668], [0.246, 4.754, 11.106], [4.597, 10.316, 5.569], [0.81, 0.624, 8.001], [6.348, 6.304, 8.874], [2.627, 3.26, 10.29], [4.19, 6.364, 14.09], [2.168, 0.381, 8.89], [7.698, 5.417, 8.869], [7.529, 9.626, 12.515], [3.253, 7.11, 10.712], [10.308, 7.219, 17.183], [0.156, 0.524, 15.13], [4.169, 2.178, 13.766], [1.785, 0.73, 23.063], [1.851, 9.848, 19.359], [9.095, 0.979, 18.026], [3.534, 7.129, 23.495], [3.534, 9.936, 23.436], [7.032, 9.938, 23.443], [7.035, 1.88, 23.494], [3.534, 4.687, 23.441], [1.554, 1.148, 12.834], [6.908, 0.686, 19.393], [3.445, 6.04, 19.581], [8.774, 4.734, 21.487], [0.053, 6.034, 18.947], [8.783, 7.455, 21.68], [8.783, 0.733, 23.066], [5.282, 9.982, 21.482], [0.118, 5.495, 16.1], [1.745, 3.355, 17.735], [5.247, 10.112, 19.267], [0.054, 3.624, 19.881], [1.784, 5.981, 23.068], [0.0, 9.275, 19.882], [7.001, 8.716, 19.797], [8.773, 9.982, 21.482], [1.6, 8.33, 17.952], [7.032, 4.689, 23.449], [5.283, 4.733, 21.486], [5.285, 0.732, 23.067], [8.779, 8.52, 17.894], [5.359, 4.9, 19.407], [3.544, 8.688, 19.714], [3.534, 1.877, 23.493], [0.035, 3.318, 21.968], [4.921, 1.244, 15.428], [1.74, 4.823, 19.273], [1.782, 4.729, 21.485], [7.188, 3.551, 19.828], [3.536, 8.567, 21.965], [1.785, 2.203, 21.676], [5.284, 7.454, 21.682], [1.781, 9.978, 21.48], [3.651, 7.336, 18.019], [8.891, 4.771, 19.412], [0.032, 9.937, 23.433], [0.035, 7.129, 23.493], [5.001, 0.889, 17.482], [1.488, 0.517, 17.706], [0.035, 8.566, 21.964], [2.548, 5.64, 17.251], [7.034, 3.323, 21.97], [8.668, 10.007, 19.298], [7.036, 7.131, 23.496], [3.535, 3.318, 21.967], [5.269, 3.386, 18.194], [1.56, 9.705, 16.138], [0.036, 1.878, 23.492], [8.783, 5.983, 23.071], [5.286, 2.205, 21.682], [7.224, 6.046, 19.507], [7.002, 7.415, 18.098], [5.285, 5.982, 23.071], [8.784, 2.206, 21.679], [0.033, 4.687, 23.439], [6.686, 2.08, 15.504], [3.558, 2.291, 18.232], [3.402, 3.524, 19.842], [1.784, 7.452, 21.678], [3.472, 0.715, 19.527], [7.034, 8.572, 21.968], [10.236, 9.668, 12.42], [8.148, 5.254, 14.367], [5.333, 6.172, 17.827], [8.332, 6.264, 16.908], [9.014, 4.805, 15.98], [0.304, 8.315, 15.652], [7.126, 2.211, 17.869], [9.221, 3.171, 15.29], [2.96, 8.917, 11.658], [2.554, 4.286, 16.036], [7.724, 2.868, 13.759], [9.148, 1.676, 12.876], [6.288, 3.827, 11.987], [5.225, 7.084, 15.176], [3.768, 2.944, 16.254], [5.368, 8.658, 17.84], [1.533, 3.149, 15.006], [2.482, 1.922, 14.099], [-0.011, 2.149, 16.809], [10.418, 0.659, 13.353], [1.352, 3.576, 11.28], [8.801, 3.796, 17.613]]}, "notes_on_the_results": {"known_limit": "Where our DFT code holds a lanthanide's 4f shell in the core, it uses pslibrary's PAW files with an added f projector. That projector was set by agreement with VASP, so a repeat in VASP isn't wholly independent. "}, "run_times": ["melt and quench of 2 cells with the learned potential PET-MAD, 64 runs (166 atoms): 1,964 to 5,375 s each on 4 vCPUs (AMD EPYC, Intel Xeon).", "r²SCAN relaxation in our DFT code, 128 runs (166 atoms): 105 to 1,311 s each on 16 vCPUs (AMD EPYC, Intel Xeon).", "HSE06 single point in our DFT code, 4 runs (166 atoms): 472 to 553 s each on 16 vCPUs (AMD EPYC)."]}